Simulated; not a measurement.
{"formula": "Cs2LiEuBr6", "space_group": "Fm-3m", "property": "Mössbauer parameters", "of": {"nucleus": "151Eu"}, "method": {"name": "r²SCAN+rVV10", "program": "dft", "known_error": "In our tests its isomer shifts missed 26 measured ones by 1.3 mm/s on average, of a range of 14."}, "notes": ["The parameters are for atoms at rest. Velocities are for the γ ray of 21.54 keV. The coupling is eQVzz, for the ground level's tabulated quadrupole moment Q of +903 mb (Stone, IAEA, INDC(NDS)-0833, 2021).", "The isomer shift is against EuF₃, from the density at the nucleus by a straight line that is fitted to the measured shifts of 26 sites. It spreads the shifts of Eu(II) about half as widely again as they are measured. For Eu(III) it has held only in oxides and a fluoride. Beside Cl and Br, r²SCAN left that ion partly divalent, and its shift 4 mm/s too low. We haven't compared this nucleus's calculated couplings with measured ones.", "Spin–orbit coupling is left out, which can move the gradients at and beside Eu. In our tests it moved some heavy elements' by next to nothing, and Bi's in Bi₂Se₃ by over half.", "The gradients are those of the magnetic state, whose order, uneven filling of the orbitals or slight distortion can give a site a gradient or an asymmetry that the structure's symmetry forbids.", "The remaining notes are on the crystal's structure and ground state.", "r²SCAN puts Eu's filled 4f levels too high, which narrows the gap of a compound of divalent Eu or closes it, and its volume can be 5% too small. It also binds trivalent Eu too weakly, by about 0.6 eV for each Eu atom beyond its usual error, in our test against measurement.", "Beside the open 4f shell of trivalent Ce, Eu or Yb, the gap in r²SCAN+rVV10 usually opens at the 4f levels, and was 4 to 8 times too narrow in our tests on five oxides.", "r²SCAN+rVV10 can choose the wrong magnetic order, or give one to a crystal that really has none."], "caution": "The crystal's structure or ground state is in some doubt; see the notes after the results.", "values": {"sites": {"Eu": {"isomer_shift_mm_per_s": -1.2, "quadrupole_coupling_mm_per_s": null}}}, "structure": {"cell": {"a": 11.042}, "sites": [["Cs", "8c", 0.25, 0.25, 0.25], ["Li", "4a", 0, 0, 0], ["Eu", "4b", 0.5, 0.5, 0.5], ["Br", "24e", 0.2439, 0, 0]], "relaxed_in": "r²SCAN+rVV10", "starting_structure": "a guess, made by putting other elements into another crystal's structure, and relaxing or resizing it with learned potentials"}, "ground_state": {"method": "r²SCAN+rVV10", "program": "dft", "energy_above_hull_meV_per_atom": 0, "magnetic_order": "antiferromagnetic"}, "notes_on_the_results": {"notes": ["At Eu the calculation gives a quadrupole coupling eQVzz of +0.32 mm/s, from Vzz = +0.25 along ⟨111⟩ and η = 0.10, with Vzz in 10²¹ V/m².", "No quadrupole coupling is given as a value, since the f shell isn't half full, and this calculation can't be relied on for which of its orbitals are filled.", "No hyperfine field is given, since in our tests at Eu and Gd its contact part was 3 to 8 times the whole measured field.", "The structure's symmetry would allow no gradient at Eu, but the magnetic order, or a distortion too slight to be shown, breaks that symmetry.", "The remaining notes are on the crystal's structure and ground state.", "Its Eu has a moment of about 6 μB, which marks it as trivalent, or nearly so. The real trivalent ion has no moment in its ground state, since its orbital moment, which is left out here, cancels its spin. r²SCAN+rVV10 also puts its one empty majority-spin 4f level at or just above the Fermi level, which closes any real gap or makes it far too narrow.", "In its magnetic order, a distortion strains the crystal by up to 1.3% and shifts atoms by up to 0.01 Å, which is averaged out in the structure that is given."]}, "run_times": {"this_property": ["r²SCAN+rVV10 single point with electric field gradients (40 atoms, 36 k-points, spin-polarised): 2.6 min on 16 vCPUs (Intel Xeon)."]}}